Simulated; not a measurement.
{"formula": "CaSn2O4", "space_group": "Imma", "property": "Mössbauer parameters", "of": {"nucleus": "119Sn"}, "method": {"name": "r²SCAN", "program": "dft", "known_error": "In our tests its isomer shifts missed 27 measured ones by 0.12 mm/s on average, and its splittings were typically a quarter off, and too large for tin(II)."}, "notes": ["The parameters are for atoms at rest. Velocities are for the γ ray of 23.87 keV. The splitting has the sign of eQVzz, for the excited level's tabulated quadrupole moment Q of −132 mb (Stone, IAEA, INDC(NDS)-0833, 2021). A site's number counts its element's sites in the structure's order.", "The isomer shift is against CaSnO₃ or SnO₂, from the density at the nucleus by a straight line that is fitted to the measured shifts of 27 sites. How well it ranks similar crystals hasn't been tested.", "Spin–orbit coupling is left out, which can move the gradients at and beside Sn. In our tests it moved some heavy elements' by next to nothing, and Bi's in Bi₂Se₃ by over half.", "The remaining notes are on the crystal's structure and ground state.", "The gap in r²SCAN is typically 20 to 30% too narrow, by our tests."], "caution": "The crystal's structure or ground state is in some doubt; see the notes after the results.", "structure": {"cell": {"a": 6.241, "b": 7.549, "c": 9.138}, "sites": [["Ca", "4a", 0, 0, 0], ["Sn", "4c", 0.25, 0.25, 0.25], ["Sn", "4e", 0, 0.25, 0.6297], ["O", "8h", 0, 0.0687, 0.2475], ["O", "8i", 0.2452, 0.25, 0.0195]], "relaxed_in": "r²SCAN", "starting_structure": "a calculated one from the Alexandria database"}, "values": {"sites": {"Sn1": {"isomer_shift_mm_per_s": 0.26, "quadrupole_splitting_mm_per_s": 0.58, "Vzz_1e21_V_per_m2": -6.95, "asymmetry": 0.04, "Vzz_axis": "along a"}, "Sn2": {"isomer_shift_mm_per_s": 3.27, "quadrupole_splitting_mm_per_s": -2.36, "Vzz_1e21_V_per_m2": 25.9, "asymmetry": 0.79, "Vzz_axis": "along b"}}, "mean_isomer_shift_mm_per_s": 1.76}, "ground_state": {"method": "r²SCAN", "program": "dft", "energy_above_hull_meV_per_atom": 119, "magnetic_order": "none"}, "notes_on_the_results": {"notes": ["By Löwdin's projections, Sn1's valence shell holds 0.84 s and 1.52 p electrons, of which the p orbital along the axis of Vzz holds 0.50 electrons, and the two across it 0.51 each on average; Sn2's valence shell holds 1.68 s and 1.38 p electrons, of which the p orbital along the axis of Vzz holds 0.38 electrons, and the two across it 0.50 each on average. These counts move charge from anions to cations, so they compare only between sites with like neighbours, and to about 0.03 electron. In our tests an imbalance of under 0.2 electron followed the gradient poorly. In a few test crystals an s electron was worth about +3.6 mm/s of shift, and a p electron −0.4.", "The remaining notes are on the crystal's structure and ground state.", "Learned potentials relaxed some other structures of this formula and put them higher, and DFT didn't calculate them, so one may still be lower."]}, "run_times": {"this_property": ["r²SCAN single point with electric field gradients (14 atoms, 192 k-points): 11 s on 4 vCPUs (AMD EPYC).", "r²SCAN single point (14 atoms, 192 k-points): 19 s on 4 vCPUs (AMD EPYC).", "Together these used 2.0 vCPU-minutes."]}}